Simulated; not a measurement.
{"film": "amorphous In–Ga–Zn oxide (In:Ga:Zn = 5:1:3)", "defect": "one added H", "method": "Plane-wave PAW DFT in VASP 6.6.1, with the potentials In_d, Ga_d_GW, Zn, O and H, at 450 eV, in a periodic amorphous cell of about 72 metal atoms, made self-consistent at the one k-point (¼, ¼, ¼). Each run begins with a rough one in PBEsol, which in a charged cell gives a BRMIX warning, as it starts from neutral atoms. Every run is a single point at a structure that r²SCAN relaxed in our DFT code, in a cell that a learned potential had quenched. A defect's structure is a minimum from a search about one site. It needn't be the lowest there, nor its charge the stable one. The cell has one defect for about 100 O, and a uniform background cancels any charge. Its O are matched to the perfect film's by the least movement, which also names any vacant site, and a distance from the defect is from the nearest of that site and its H. r²SCAN and LAK are meta-GGAs, and HSE06 is a screened hybrid. A quadrupole coupling, as NMR sees it, is C_Q = eQV_zz/h, where V_zz is the largest principal value in size of the electric field gradient at the nucleus, with the atoms at rest and no spin. η is that tensor's asymmetry, from 0 to 1, and near 1 the sign of C_Q means little. Q is 2.85783 for ²H, −25.58 for ¹⁷O, 772 for ¹¹⁵In, 107 for ⁷¹Ga and 122 for ⁶⁷Zn, in mb (Pyykkö, Mol. Phys. 116, 1328, 2018), the last good to 8%. The cores are frozen, so their polarisation is left out. The atoms described are any H, any hydroxyl's O, the nearest metal to any H on metal and, where electrons are trapped, the nearby metal or pair of metals whose spheres gain most s electrons in r²SCAN. Beside an H, those must also match the metals that hold the electrons in our DFT code. If that leaves no O or no metal, the most changed one is added, which is that within 4 Å whose 1s level the defect moves most, up or down. In, Ga and Zn count as bonded to O within 2.65, 2.35 and 2.5 Å, and to H within 2.45, 2.2 and 2.25, and H to O within 1.3.", "film's_making": "The film is modelled by 6 cubic, periodic and stoichiometric cells of 168 atoms, with no surface and no hydrogen of their own. A learned potential cooled each from a melt, at 10 K/ps from 1,900 to 700 K, at no pressure. 2 more of this film's cells were dropped for beginning to crystallise. r²SCAN relaxed the cells to zero pressure, though a cube keeps a shear stress of about 1 GPa, and aged them: it put a vacancy (neutral, and +2) or a proton at each O, or a hydride beside each metal atom, relaxed, undid that and relaxed again, and kept any form that was over 0.04 eV lower with no O–O or metal–metal bond. A wider search can still find lower ones. A sputtered or ALD film isn't made so, and its structure may differ.", "known_errors": "Against PySCF's r²SCAN with all electrons in 11 small molecules, the gradients at In, Ga and Zn were on average 10 to 12% too small with the usual potentials, and 2 to 4% with semicore ones, which free the next s and p shells. With either they were about 4% too small at O, and 3% too large at H. In four cells of amorphous InGaZnO₄, semicore potentials raised In's by 10%, Ga's by 9% and Zn's by 4%. No value here is corrected for that. In five defects' cells with the usual potentials, a cutoff of 600 eV or four k-points moved an element's in r²SCAN by under 1% on average. No larger cell was tried, and no second code has repeated a film.", "lab_check": "Against seven measured couplings of Zn, Ga and O in crystalline oxides and hydroxides, r²SCAN's median miss was 20%, which misses our bar of 15%, LAK's 20% and HSE06's 18%. r²SCAN's were 20 to 26% too small at three Ga, 43% at the one Zn, and up to 17% too large at three O. With semicore potentials, which we tried afterwards, its median miss was 18%. We found none at In or H, or in a film.", "series": "Quadrupole couplings: added H atoms in amorphous In–Ga–Zn oxide (In:Ga:Zn = 5:1:3)", "cell": {"name": "cell 6, site 78", "atoms_with_no_defect": "In40 Ga8 Zn24 O96", "side_Å": 12.89, "film's_density_g/cm³": 6.31}, "charge": "−1", "hydrogen_is": "a hydroxyl", "atoms_within_4_Å_of_the_defect_or_described_below,_by_their_numbers_in_this_cell,_xyz_in_Å": "H 168: 0.00 0.00 0.00; O 108: 0.80 -0.55 0.13; O 166: -1.57 0.82 -0.92; Zn 70: -0.13 0.77 -2.24; Zn 71: 0.66 -1.64 1.78; In 28: 0.64 -2.32 -1.21; O 75: 0.96 -0.78 -2.69; O 90: 1.41 2.02 -1.73; In 18: -1.89 -1.92 1.34; O 72: -1.44 -2.30 -1.37; O 78: -2.00 0.52 2.24; Zn 56: -2.60 -0.71 -1.54; O 84: -0.39 3.01 0.64; Zn 67: -0.79 1.97 2.29; Ga 47: 1.25 2.92 -0.12; Zn 61: -1.98 2.64 -0.45; O 128: 2.56 2.03 0.79; In 20: 3.39 0.15 0.93; O 167: 0.91 1.52 3.04; O 131: 2.65 -1.63 1.72; O 80: 0.86 -3.54 0.54; O 82: -3.55 -1.11 0.20", "about_this_form": ["In r²SCAN this form's highest filled level lies over the conduction edge or within 0.3 eV of it, so in a larger cell the band may take its electrons.", "Its H is bonded as at charge +1, and metals nearby trap the two further electrons. Except in Ga-rich films with no In, such forms nearly always lie over their site's form at +1 in HSE06, even with the Fermi level at the conduction edge."], "nuclei": [{"nucleus": "²H of atom 168", "is": "a hydroxyl's H", "neighbours_(and_how_many_O_each_metal_has)": "nearest O at 0.980 and 2.00 Å; its O has Zn at 1.98 Å (4 O), In at 2.23 Å (6 O)", "C_Q_MHz": {"r²SCAN": 0.25, "LAK": 0.249, "HSE06": 0.252}, "η": {"r²SCAN": 0.03, "LAK": 0.03, "HSE06": 0.03}}, {"nucleus": "¹⁷O of atom 108", "is": "a hydroxyl's O", "neighbours_(and_how_many_O_each_metal_has)": "Zn at 1.98 Å (4 O), In at 2.23 Å (6 O); H at 0.980 Å", "from_the_defect_Å": 0.98, "in_the_perfect_film": "Zn at 1.84 Å (4 O), In at 2.04 Å (5 O), In at 2.12 Å (5 O)", "moved_from_there_Å": 1.28, "in_the_perfect_film_in_r²SCAN": {"C_Q_MHz": 5.06, "η": 0.32}, "C_Q_MHz": {"r²SCAN": -5.9, "LAK": -6.22, "HSE06": -6.08}, "η": {"r²SCAN": 0.25, "LAK": 0.22, "HSE06": 0.29}}, {"nucleus": "¹¹⁵In of atom 18", "is": "a metal with a share of the trapped electrons", "neighbours": "O at 2.15, 2.17, 2.26 and 2.60 Å; nearest metal Zn at 2.61 Å", "from_the_defect_Å": 3.01, "in_the_perfect_film": "O at 2.04, 2.13, 2.14, 2.14 and 2.36 Å; nearest metal Zn at 3.14 Å", "moved_from_there_Å": 0.21, "s_electrons_gained_in_r²SCAN": 0.17, "in_the_perfect_film_in_r²SCAN": {"C_Q_MHz": -174, "η": 0.87}, "C_Q_MHz": {"r²SCAN": -280, "LAK": -296, "HSE06": -306}, "η": {"r²SCAN": 0.41, "LAK": 0.36, "HSE06": 0.37}}], "other_atoms_within_4_Å": {"columns": "the atom (and its neighbours), its distance from the defect in Å, C_Q in MHz in the perfect film in r²SCAN, the same here in r²SCAN, LAK and HSE06, and η here in r²SCAN", "rows": ["O 166 (Zn3, was InZn3) 2.00 5.45 3.89 3.63 4.07 0.79", "Zn 70 (4 O) 2.37 26.2 -20.8 -21.1 -21.6 0.96", "Zn 71 (4 O) 2.51 -26.2 25.1 26.2 27.2 0.09", "In 28 (6 O, was 5 O) 2.70 234 -110 -109 -116 0.72", "O 75 (In3Zn) 2.96 -2.26 -2.72 -2.68 -2.75 0.08", "O 90 (InGaZn2) 3.01 2.85 3.04 2.88 3.18 0.27", "O 72 (In2Zn) 3.04 4.17 4.06 3.80 4.38 0.33", "O 78 (In3Zn) 3.05 -2.40 2.00 2.00 2.26 0.95", "Zn 56 (4 O) 3.11 18.5 15.1 15.4 15.3 0.53", "O 84 (GaZn3) 3.11 1.61 -2.02 -1.91 -2.17 0.86", "Zn 67 (4 O) 3.13 -16.0 19.8 20.2 20.3 0.67", "Ga 47 (4 O, was 5 O) 3.18 10.6 -11.6 -11.7 -12.2 0.94", "Zn 61 (4 O) 3.33 27.3 -22.0 -22.3 -23.3 0.93", "O 128 (InGa2) 3.36 -4.18 4.45 4.14 4.67 0.89", "In 20 (5 O) 3.52 -139 138 138 -149 0.99", "O 167 (Ga2Zn, was Ga2Zn2) 3.52 1.65 4.81 4.42 5.04 0.40", "O 131 (In2Zn2) 3.56 2.14 3.29 3.14 3.45 0.72", "O 80 (In2Zn2, was In2Zn) 3.69 3.97 1.64 1.59 1.93 0.71", "O 82 (In3Zn) 3.72 1.86 1.64 1.58 1.74 0.31"]}, "run_times": ["r²SCAN ground state, with core levels and field gradients, in VASP, 2 runs (168 to 169 atoms): 630 to 766 s each on 16 vCPUs (AMD EPYC).", "LAK ground state, with core levels and field gradients, in VASP (169 atoms): 656 s on 16 vCPUs (AMD EPYC).", "HSE06 ground state, with core levels and field gradients, in VASP (169 atoms): 3,973 s on 16 vCPUs (Intel Xeon)."]}